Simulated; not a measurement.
{"film": "phosphosilicate glass with one P to eight Si", "guest": "Pd", "method": "Plane-wave PAW DFT in our DFT code, at Γ, in fixed periodic cells with one added atom of the guest. Many starts were proposed by a learned potential, and r²SCAN found every structure here, with a cutoff of 330 eV, coarse grids and a held total spin. Energies are single points at those structures, with a free spin and the program's search for lower electronic states, in r²SCAN, r²SCAN+rVV10 and PBEsol at 570 eV, and in HSE06 and DD-PBE0 at 510 eV. (The cutoffs are smooth, and the program's warnings quote their upper ends, 10% higher.) Another method may prefer another site, spin or path than r²SCAN's. DD-PBE0 is PBE0 with 1/ε∞ of exact exchange, here 0.46. A full shell with a wide gap was tested for a magnetic state only in r²SCAN. There is no spin–orbit coupling, and no thermal or zero-point term. A cell's highest filled and lowest empty Kohn–Sham levels are given where they lie at the guest, shifted for its images, which can put them outside the gap.", "cells": "The film is modelled by 5 periodic cells, with no surface, which were chosen from 12 for a low energy and a wide gap. Each was built from chosen groups, with no dangling bond, by Wooten, Winer and Weaire's bond switching on our own rough springs, at a chosen 2.2 g/cm³, so its chemistry is assumed, and a deposited film has more defects. The learned potential PET-MAD-S 1.6 then relaxed each, with or without a brief anneal, and kept whichever of 50 or more local disturbances lowered it, and r²SCAN+rVV10 relaxed it to zero stress. This record uses 3 of them.", "check_against_measurements": "We found no measured energy of solution or charge level to check these against. Ten ions' bonds in silica, two silicate glasses and As₂Se₃ were a mean of 3.7% from those in X-ray absorption, and mostly too long, which missed our mark of 3%. The measured ions have compensating charges nearby, which these lack, and six are in a glass of another composition.", "known_errors": "Cells scatter by a median 0.14 eV, and in 10 trials another seed's first search moved the stablest energy by a mean of 0.15 eV (each about 6% of a typical one), and at worst by 0.65 eV. In cells four times as large, 9 energies at charge +1 moved by a mean of 0.02 eV (about 1%), 16 at +2 by 0.10 eV (2%), and 10 at higher charges by 0.25 eV (5%), and at worst by 0.53 eV. About a tenth of charged sites have a potential that is centred away from the guest, and can be further off. VASP's r²SCAN, at the same structures, differed from 21 energies of solution by a mean of 0.04 eV (1.5%). A search twice as hard found a site over 0.1 eV lower for 16 of 81 charges, and ended that much higher for 3. Real films have rarer and deeper sites, and other defects, than a few small cells do, and their density may differ.", "film_alone": {"atoms_in_a_cell": {"Si": 32, "P": 4, "O": 74}, "density_g_per_cm3": 2.31, "r²SCAN_permittivity_at_Γ_as_a_median_of_three_cells": {"static": 4.0, "optical": 2.19}, "gap_at_Γ_eV": {"r²SCAN": 6.0, "r²SCAN+rVV10": 5.88, "PBEsol": 5.3, "HSE06": 7.1, "DD-PBE0": 10.04}}, "definitions": "An energy of solution is that of moving one atom from its own crystal (fcc Pd, relaxed in each semilocal method on a dense mesh), or from the vacuum, to the lowest site found in a cell. Any electrons go to or from the middle of that method's gap. A real contact sets another Fermi level, and each eV higher adds the charge × 1 eV, so a negative energy needn't mean that the metal dissolves. A charge is the whole cell's, and needn't be the guest's oxidation state. Its images are corrected by Kumagai and Oba's scheme. Charges from −1 to +2 were tried. A learned potential relaxed over 100 starts in a cell, in its voids and its bonds, and at each charge r²SCAN relaxed the lowest few and some others. In cell 1 r²SCAN also started from low sites found there for V. The guest replaces no atom, so a slow reaction with the film could end lower. A charge has values only if r²SCAN leaves no loose electron, hole or spin in the film in at least half of the cells, though the film's own bonds may take up or give a pair of electrons. A level under 0 or over the gap lies in a band. Two of the film's atoms count as bonded up to 0.33 Å over their covalent radii's sum, unless both are Si, Ge, B or P and they share two or more N, O or C neighbours. A bond is listed as broken or made only if their distance also changes by over 0.5 Å, and a metal's contacts with metals, Si or Ge aren't listed.", "stablest_charge_at_mid-gap": {"r²SCAN": "0", "r²SCAN+rVV10": "0", "PBEsol": "0", "HSE06": "+1", "DD-PBE0": "+1"}, "references'_moments_μB": {"an_atom_of_its_crystal": {"r²SCAN": 0.4, "r²SCAN+rVV10": 0.4, "PBEsol": 0.2}}, "mean_charge_levels_over_the_valence_edge_eV": {"r²SCAN": {"+2/+1": 0.31, "+1/0": 2.87, "0/−1": 4.37}, "r²SCAN+rVV10": {"+2/+1": 0.33, "+1/0": 2.86, "0/−1": 4.37}, "PBEsol": {"+2/+1": 0.36, "+1/0": 2.14, "0/−1": 4.13}, "HSE06": {"+2/+1": 0.96, "+1/0": 3.92, "0/−1": 5.23}, "DD-PBE0": {"+2/+1": 2.51, "+1/0": 6.25, "0/−1": 7.0}}, "methods_agree_on": {"the_stablest_charge": false, "the_sign_from_its_crystal": true, "the_sign_from_the_free_atom": true}, "by_charge": {"−1": {"mean_from_its_crystal_eV": {"r²SCAN": 3.76, "r²SCAN+rVV10": 3.81, "PBEsol": 3.98}, "mean_from_the_free_atom_eV": {"r²SCAN": -0.33, "r²SCAN+rVV10": -0.63, "PBEsol": -0.46, "HSE06": 0.89, "DD-PBE0": 1.51}, "r²SCAN_lowest_sites": {"cell 1": {"charge_correction_in_that_eV": 0.38, "film's_bonds_changed": {"broken": {"P–O": 1}}, "neighbours_Å": "O 2.19, P 2.21, O 2.45", "guest's_Bader_charge_e": 0.26, "cell's_moment_μB": 1.0, "guest's_Hirshfeld_moment_μB": 0.65, "highest_filled_level": {"over_the_film's_valence_edge_eV": 3.54, "share_on_the_guest": 0.53}, "lowest_empty_level": {"over_the_film's_valence_edge_eV": 4.79, "share_on_the_guest": 0.63}}, "cell 2": {"from_its_crystal_eV": 4.35, "charge_correction_in_that_eV": 0.37, "film's_bonds_changed": {"broken": {"Si–O": 1}}, "neighbours_Å": "O 2.11, Si 2.21, O 2.40", "guest's_Bader_charge_e": -0.31, "cell's_moment_μB": 1.0, "guest's_Hirshfeld_moment_μB": 0.63, "highest_filled_level": {"over_the_film's_valence_edge_eV": 4.09, "share_on_the_guest": 0.56}, "lowest_empty_level": {"over_the_film's_valence_edge_eV": 5.43, "share_on_the_guest": 0.61}, "atoms_within_3.6_Å_of_the_guest_xyz": "O -0.30 -0.93 -1.88; Si -0.66 2.11 -0.07; O 1.14 -2.08 0.36; Si 2.10 -1.48 1.54; O 1.18 -1.00 2.78; O -0.83 2.70 1.47; P -1.39 -0.58 -2.85; O 3.06 -0.26 1.04; O -2.15 2.43 -0.76; O 0.30 3.21 -0.87; O -2.78 -0.50 -2.05"}, "cell 3": {"from_its_crystal_eV": 3.7, "charge_correction_in_that_eV": 0.28, "film's_bonds_changed": {"broken": {"Si–O": 1}, "made": {"Si–O": 1}}, "neighbours_Å": "O 2.16, Si 2.21, O 2.59", "guest's_Bader_charge_e": -0.22, "cell's_moment_μB": 1.0, "guest's_Hirshfeld_moment_μB": 0.58, "highest_filled_level": {"over_the_film's_valence_edge_eV": 3.66, "share_on_the_guest": 0.53}, "lowest_empty_level": {"over_the_film's_valence_edge_eV": 4.83, "share_on_the_guest": 0.57}}}}, "+1": {"mean_from_its_crystal_eV": {"r²SCAN": 2.52, "r²SCAN+rVV10": 2.46, "PBEsol": 3.01}, "mean_from_the_free_atom_eV": {"r²SCAN": -1.57, "r²SCAN+rVV10": -1.98, "PBEsol": -1.43, "HSE06": -1.17, "DD-PBE0": -1.7}, "r²SCAN_lowest_sites": {"cell 1": {"charge_correction_in_that_eV": 0.4, "film's_bonds_changed": "none", "guest's_Bader_charge_e": 0.65, "cell's_moment_μB": 1.0, "guest's_Hirshfeld_moment_μB": 0.8, "highest_filled_level": {"over_the_film's_valence_edge_eV": 0.59, "share_on_the_guest": 0.88}, "lowest_empty_level": {"over_the_film's_valence_edge_eV": 2.43, "share_on_the_guest": 0.76}}, "cell 2": {"from_its_crystal_eV": 2.64, "charge_correction_in_that_eV": 0.37, "film's_bonds_changed": "none", "neighbours_Å": "O 2.15, O 2.22, O 2.61", "guest's_Bader_charge_e": 0.72, "cell's_moment_μB": 1.0, "guest's_Hirshfeld_moment_μB": 0.86, "highest_filled_level": {"over_the_film's_valence_edge_eV": 0.93, "share_on_the_guest": 0.91}, "lowest_empty_level": {"over_the_film's_valence_edge_eV": 2.31, "share_on_the_guest": 0.83}}, "cell 3": {"from_its_crystal_eV": 2.27, "charge_correction_in_that_eV": 0.34, "film's_bonds_changed": {"broken": {"Si–O": 1}, "made": {"Si–O": 1}}, "guest's_Bader_charge_e": 0.7, "cell's_moment_μB": 1.0, "guest's_Hirshfeld_moment_μB": 0.84, "highest_filled_level": {"over_the_film's_valence_edge_eV": 1.81, "share_on_the_guest": 0.89}, "lowest_empty_level": {"over_the_film's_valence_edge_eV": 3.28, "share_on_the_guest": 0.8}, "atoms_within_3.6_Å_of_the_guest_xyz": "O -1.27 0.02 1.72; O 1.67 0.09 1.42; O 1.37 0.97 -1.62; O -0.67 -0.39 -2.49; O -0.45 2.72 0.04; Si 0.45 0.71 -2.96; P 2.52 1.30 1.47; P -1.22 -0.98 2.80; O -1.66 -2.80 0.14; O 1.06 -3.08 0.03; Si 2.97 0.85 -1.33; O 0.16 -1.70 2.97; O 1.72 2.62 1.65"}}}, "+2": {"mean_from_its_crystal_eV": {"r²SCAN": 5.21, "r²SCAN+rVV10": 5.07, "PBEsol": 5.3}, "mean_from_the_free_atom_eV": {"r²SCAN": 1.12, "r²SCAN+rVV10": 0.63, "PBEsol": 0.86, "HSE06": 1.42, "DD-PBE0": 0.81}, "r²SCAN_lowest_sites": {"cell 1": {"charge_correction_in_that_eV": 1.59, "film's_bonds_changed": "none", "neighbours_Å": "O 1.99, O 2.04, O 2.15, O 2.18", "guest's_Bader_charge_e": 1.0, "cell's_moment_μB": 0, "lowest_empty_level": {"over_the_film's_valence_edge_eV": -0.2, "share_on_the_guest": 0.59}}, "cell 2": {"from_its_crystal_eV": 5.45, "charge_correction_in_that_eV": 1.48, "film's_bonds_changed": {"broken": {"Si–O": 1}, "made": {"Si–O": 2}}, "neighbours_Å": "O 1.99, O 1.99, O 2.03, O 2.29", "guest's_Bader_charge_e": 0.99, "cell's_moment_μB": 0, "lowest_empty_level": {"over_the_film's_valence_edge_eV": 0.64, "share_on_the_guest": 0.59}}, "cell 3": {"from_its_crystal_eV": 4.7, "charge_correction_in_that_eV": 1.51, "film's_bonds_changed": {"broken": {"Si–O": 1}, "made": {"Si–O": 1}}, "guest's_Bader_charge_e": 1.23, "cell's_moment_μB": 2.0, "guest's_Hirshfeld_moment_μB": 1.5, "lowest_empty_level": {"over_the_film's_valence_edge_eV": -0.49, "share_on_the_guest": 0.78}}}}}, "doubts": ["Some of these results are doubtful; see the notes after them."], "notes_on_the_results": {"doubts": ["At charge +2, the cells' sites rank quite differently in PBEsol than in r²SCAN, so the mean there is probably too high, and its levels unsure."]}, "run_times": ["the guest's starting places, by geometry alone, 3 runs: 7 to 10 s each on 4 vCPUs (AMD EPYC 9755).", "relaxations with a learned potential, and not DFT, 24 runs (111 atoms): 3 to 21 s each on one shared H100.", "relaxations at each charge, in r²SCAN at the searches' cutoff, in our DFT code, 3 runs (111 atoms): 133 to 146 s each on one H100.", "relaxations at each charge, in r²SCAN at the searches' cutoff, in our DFT code, 4 runs (111 atoms): 97 to 226 s each on 4 vCPUs (AMD EPYC 9755).", "single points in r²SCAN, then r²SCAN+rVV10, then PBEsol, with the search for lower states, in our DFT code, 15 runs (110 to 111 atoms): 50 to 350 s each on 8 vCPUs (AMD EPYC, AMD EPYC 9755).", "single points in HSE06, then DD-PBE0, with the search for lower states, in our DFT code, 3 runs (110 atoms): 14 to 17 s each on one H200.", "relaxations of the film with the guest taken out, in r²SCAN at the searches' cutoff, in our DFT code, 3 runs (110 atoms): 249 to 439 s each on 4 vCPUs (AMD EPYC 9755).", "single points in HSE06, then DD-PBE0, with the search for lower states, in our DFT code, 8 runs (111 atoms): 729 to 1,289 s each on 16 vCPUs (AMD EPYC 9755, Intel Xeon 6975P-C, Intel Xeon Platinum 8488C).", "single points in r²SCAN, with the search for lower states, in our DFT code, 2 runs (110 atoms): 76 to 143 s each on 8 vCPUs (AMD EPYC 9755).", "single points in HSE06, then DD-PBE0, with the search for lower states, in our DFT code, 4 runs (111 atoms): 28 to 37 s each on one H100.", "the free atom in r²SCAN, in our DFT code (1 atoms): 465 s on 8 vCPUs (AMD EPYC).", "the free atom in r²SCAN+rVV10, in our DFT code (1 atoms): 400 s on 8 vCPUs (AMD EPYC).", "the free atom in PBEsol, in our DFT code (1 atoms): 123 s on 8 vCPUs (AMD EPYC).", "the free atom in HSE06, in our DFT code (1 atoms): 120 s on 8 vCPUs (AMD EPYC).", "the free atom in DD-PBE0, in our DFT code (1 atoms): 126 s on 8 vCPUs (AMD EPYC 9755).", "the guest's own crystal, relaxed in r²SCAN, in our DFT code (1 atoms): 10 s on 8 vCPUs (AMD EPYC).", "the guest's own crystal, relaxed in r²SCAN+rVV10, in our DFT code (1 atoms): 13 s on 8 vCPUs (AMD EPYC).", "the guest's own crystal, relaxed in PBEsol, in our DFT code (1 atoms): 11 s on 8 vCPUs (AMD EPYC)."]}